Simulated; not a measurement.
{"formula": "ScHfTe4", "space_group": "P2/m", "property": "Bader charges", "method": {"name": "r²SCAN+rVV10, with Bader's analysis of the density", "program": "our DFT code", "known_error": "In our tests on over 100 crystals, our DFT code's and VASP's mean charges of an element differed by 0.01 e in the median, and by about 0.3 e at most, in perchlorates, where our DFT code's match a calculation with all the electrons."}, "notes": ["A Bader charge is not an oxidation state: in a salt it's usually smaller, and in an alloy it also counts how the atoms share the space.", "Our own script averages the atoms' charges, and gives any maximum of the density on a bond between two like atoms of a non-metal or metalloid to those atoms.", "Electrons between the atoms, as in an electride, count as an atom's unless the density has a maximum there.", "The values leave out spin–orbit coupling."], "structure": {"cell": {"a": 6.659, "b": 3.971, "c": 6.902, "beta": 90.19}, "sites": [["Sc", "1a", 0, 0, 0], ["Hf", "1f", 0, 0.5, 0.5], ["Te", "2m", 0.262, 0, 0.3366], ["Te", "2n", 0.2615, 0.5, 0.8302]], "relaxed_in": "r²SCAN+rVV10", "starting_structure": "a calculated one from the Alexandria database"}, "values": {"mean_charges_e": {"Sc": 1.63, "Hf": 1.79, "Te": -0.86}, "mean_basin_volumes_Å3": {"Sc": 11.5, "Hf": 14.8, "Te": 39.0}}, "ground_state": {"method": "r²SCAN+rVV10", "program": "our DFT code", "energy_above_hull_meV_per_atom": 45, "magnetic_order": "none"}, "run_times": {"this_property": ["Our DFT code, r²SCAN+rVV10 single point with Bader charges (6 atoms, 480 k-points): 15 s on 16 vCPUs (AMD EPYC)."]}}